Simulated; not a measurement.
{"formula": "Tl5I5Br", "space_group": "C2/m", "property": "Bader charges", "method": {"name": "r²SCAN+rVV10, with Bader's analysis of the density", "program": "our DFT code", "known_error": "In our tests on over 100 crystals, our DFT code's and VASP's mean charges of an element differed by 0.01 e in the median, and by about 0.3 e at most, in perchlorates, where our DFT code's match a calculation with all the electrons."}, "notes": ["A Bader charge is not an oxidation state: in a salt it's usually smaller, and in an alloy it also counts how the atoms share the space.", "Our own script averages the atoms' charges, and gives any maximum of the density on a bond between two like atoms of a non-metal or metalloid to those atoms.", "Electrons between the atoms, as in an electride, count as an atom's unless the density has a maximum there.", "The values leave out spin–orbit coupling."], "values": {"mean_charges_e": {"Tl": 0.62, "I": -0.49, "Br": -0.64}, "mean_basin_volumes_Å3": {"Tl": 31.4, "I": 50.1, "Br": 38.1}}, "structure": {"cell": {"a": 15.115, "b": 6.637, "c": 9.468, "beta": 108.22}, "sites": [["Tl", "2a", 0, 0, 0], ["Tl", "4i", 0.3423, 0, 0.671], ["Tl", "4i", 0.34, 0, 0.1712], ["I", "2d", 0, 0.5, 0.5], ["I", "4i", 0.1686, 0, 0.83], ["I", "4i", 0.17, 0, 0.3389], ["Br", "2b", 0, 0.5, 0]], "relaxed_in": "r²SCAN+rVV10", "starting_structure": "a calculated one from the Alexandria database"}, "ground_state": {"method": "r²SCAN+rVV10", "program": "our DFT code", "energy_above_hull_meV_per_atom": 67, "magnetic_order": "none"}, "notes_on_the_results": {"notes": ["The remaining notes are on the crystal's structure and ground state.", "The ground state's Fermi level lies about 0.5 eV below a gap of about 2.0 eV, with 1 hole between them for every 11 atoms."]}, "run_times": {"this_property": ["Our DFT code, r²SCAN+rVV10 single point with Bader charges (11 atoms, 240 k-points): 36 s on 16 vCPUs (Intel Xeon)."]}}